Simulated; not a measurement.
{"material": "amorphous Ge₁₃Se₄₇Te₃₀S₁₀", "family": "selector and phase-change alloys", "design": {"base": "Se", "second": "Ge", "second_percent": 13, "third": "S", "third_percent": 10, "fourth": "Te", "fourth_percent": 30}, "nominal_atomic_percent": {"Ge": 13.0, "S": 10.0, "Se": 47.0, "Te": 30.0}, "method": "A learned potential (a NEP) cooled 6 melts of about 100 atoms (starting temperature 1200 K) at 0.7 K/ps, under 0.3 GPa, and another, PET-MAD, annealed them. r²SCAN+rVV10 then relaxed each glass's atoms and volume at 0 K. The melts were cooled under a load, which was chosen to bring six trial glasses near their measured densities. So fast a quench leaves more disorder than a real glass has, and the composition may really crystallise or unmix. The cells were relaxed in r²SCAN+rVV10 at one k-point, without spin, first by VASP and then more tightly by our DFT code, which moved a cell's atoms by up to 1.35 Å. The density, the neighbours, the spectrum and HSE06's levels are our DFT code's, of the cells as it left them. The moduli, the formation energy and any dielectric constant are VASP's, of the cells as VASP had left them. A cell counts as relaxed if no force is over 0.15 eV/Å. A learned potential proposes how the ions follow a strain or a field, and directions in which it slides are pinned. That can leave one cell's modulus a fifth too high. The moduli are Voigt's averages, an upper bound. Neighbours are counted within 0.4 Å of the sum of their covalent radii but not across four-membered rings, and their means are over the atoms. The mean bond length averages each kind of bond's median. The formation energy is from the elements' crystals and molecules, whose runs had their own cutoff and k-meshes, with no correction. The electrons' responses are plain r²SCAN's. The spectrum is our DFT code's, of independent electrons on a 2×2×2 mesh, with the empty bands raised by HSE06's shift. Tauc's line is fitted where α is 100,000 to 400,000 per cm. The index is at 1550 nm, from that spectrum alone. The index leaves out the defects' absorption, below the Tauc gap or under 0.25 eV in r²SCAN. From that cut up to the foot of the range of Tauc's fit, or to 0.2 eV above the cut if that is higher, ε₂ is capped by a curve of Tauc's form, (1 − cut/E)², which is scaled to meet the spectrum there, so that ε₂ falls to zero with no step. That shape is a choice. The index's standard error holds the cut and the cap still. A nearly gapless cell's index can be a fifth from the others'. The gap between a cell's HSE06 levels is left out where its gap at Γ in r²SCAN+rVV10 is under 0.25 eV, as such a cell may have a lower state with spin. In plain r²SCAN the mean gap of the cells whose HSE06 gaps are given is 0.57 eV at Γ, but 0.48 eV on the spectrum's mesh, so a gap at Γ can overstate a cell's band gap.", "check_against_measurements": {"summary": "Against measurements on chalcogenide films and glasses, this method's mean error, and its root-mean-square error in a change, were: density 3% low and 4% (32 cases, and 1 with no value); Young's modulus 14% low and 20% (32 cases); index 7% high and 11% (18 cases); dielectric constant κ 4% high and 24% (8 cases, and 2 with no value); Tauc gap 22% low and 29% (27 cases). Over amorphous materials of all sorts, they were 1% high and 2% for 50 bond lengths, and 1% high and 13% for 53 coordination numbers. Between like materials the Tauc gap did no better than predicting no change. There were too few cases to judge dielectric constant κ. No formation energy or thermal conductivity was compared. The check didn't have the cap on the spectrum, or our DFT code's relaxation, spectra and levels, so the errors with those are untested.", "properties": {"density": {"bar": "met", "least_change_taken_as_resolved": "10%"}, "Young's modulus": {"bar": "missed, with an error in a change of 20%, against a bar of 13% and 44% for predicting no change", "least_change_taken_as_resolved": "22%"}, "refractive index": {"bar": "missed, with an error in a change of 11%, against a bar of 3.5% and 22% for predicting no change", "least_change_taken_as_resolved": "13%"}, "mean bond length": {"bar": "missed, with an error in a change of 2.7% among films, against a bar of 2% and 22% for predicting no change", "least_change_taken_as_resolved": "4%"}, "mean coordination number": {"bar": "missed, with an error in a change of 13% (15% among films), against a bar of 10% and 69% for predicting no change", "least_change_taken_as_resolved": "17%"}}, "failed": {"Tauc gap, between like materials": "an error in a change of 29%, against a bar of 9% and 24% for predicting no change"}}, "density_g_per_cm3": {"mean": 4.614, "standard_error": 0.027, "cells": 6}, "youngs_modulus_gpa": null, "refractive_index": {"mean": 3.106, "standard_error": 0.026, "cells": 6}, "static_dielectric_constant": {"mean": 15.614, "standard_error": 0.008, "cells": 2}, "tauc_gap_ev": {"mean": 1.055, "standard_error": 0.044, "cells": 6}, "mean_coordination": {"mean": 2.32, "standard_error": 0.026, "cells": 6}, "mean_bond_length_angstrom": {"mean": 2.475, "standard_error": 0.004, "cells": 6}, "formation_energy_ev_per_atom": {"mean": -0.023, "standard_error": 0.002, "cells": 6}, "reuss_lower_bound_on_youngs_modulus_gpa": null, "neighbours": {"Ge": {"S": {"number": 1.026, "median_distance_angstrom": 2.245}, "Se": {"number": 2.859, "median_distance_angstrom": 2.385}, "Te": {"number": 0.115, "median_distance_angstrom": 2.618}}, "S": {"Ge": {"number": 1.333, "median_distance_angstrom": 2.245}, "Se": {"number": 0.25, "median_distance_angstrom": 2.21}, "Te": {"number": 0.4, "median_distance_angstrom": 2.44}}, "Se": {"Ge": {"number": 0.791, "median_distance_angstrom": 2.385}, "S": {"number": 0.053, "median_distance_angstrom": 2.21}, "Se": {"number": 0.44, "median_distance_angstrom": 2.366}, "Te": {"number": 0.706, "median_distance_angstrom": 2.581}}, "Te": {"Ge": {"number": 0.05, "median_distance_angstrom": 2.618}, "S": {"number": 0.133, "median_distance_angstrom": 2.44}, "Se": {"number": 1.106, "median_distance_angstrom": 2.581}, "Te": {"number": 0.933, "median_distance_angstrom": 2.806}}}, "spectrum": {"note": "Near and below the gap it includes the defect states that so fast a quench leaves. There one cell's transition can dominate, and so coarse a mesh can exaggerate it. Points that those lowest transitions dominate are left out.", "photon_energy_ev": [0.1, 1.1, 1.6, 2.1, 2.6, 3.1, 3.6, 4.1], "epsilon_2": [0.0, 1.269, 3.015, 6.696, 9.115, 9.729, 9.558, 8.111]}, "each_cells_hse06_gap_between_levels_at_gamma_ev": [null, 0.673, 0.642, 1.132, 1.188, 0.73], "hse06_shift_of_the_spectrum_ev": 0.421, "each_cells_refractive_index": [3.141, 2.985, 3.098, 3.139, 3.107, 3.163], "notes_on_the_results": {"why_null": "Values of youngs_modulus_gpa and reuss_lower_bound_on_youngs_modulus_gpa that aren't known to be sound are left out.", "remarks": ["Cell 1 gave no response to a field. As VASP had left it, its gap in r²SCAN is under 0.25 eV, which is too narrow for a finite field.", "Cell 2 gave no response to a field. As VASP had left it, its gap in r²SCAN is under 0.25 eV, which is too narrow for a finite field.", "HSE06's highest filled and lowest empty levels at Γ may be a defect's.", "HSE06's shift is how much further apart it puts the six levels on each side of the gap, on average, than r²SCAN does.", "Tauc's line is fitted to the cells' mean r²SCAN spectrum of independent electrons, raised by HSE06's shift, where α is 100,000 to 400,000 cm⁻¹.", "The cells that have a spectrum have a mean density of 4.614 g/cm³.", "The index depends on the place and the shape of its cut. With a linear ramp from 0.2 eV below the cut to 0.2 eV above it, in place of the cap, it would be 3.169."]}, "run_times": ["melt and quench on a learned NEP in LAMMPS, and an anneal on PET-MAD-S 1.6, 6 runs (100 atoms): 825 to 978 s each on 4 vCPUs (AMD EPYC).", "r²SCAN+rVV10 relaxation in our DFT code, 6 runs (100 atoms): 123 to 389 s each on 8 vCPUs (AMD EPYC, Intel Xeon).", "r²SCAN optical spectrum and HSE06 levels in our DFT code, 6 runs (100 atoms): 129 to 271 s each on 16 vCPUs (AMD EPYC, Intel Xeon)."]}